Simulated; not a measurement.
{"formula": "AgCuHgGeS4", "space_group": "I-4", "property": "second-order optical susceptibility", "method": {"name": "r²SCAN perturbation theory to third order, for the electrons at low frequency with the ions held", "program": "The DFT code, with our own scripts for the figures over directions", "known_error": "The error of these figures isn't known, since our tests against measurement counted no such run."}, "notes": ["The response has local fields but no excitons, and keeps r²SCAN's own gap, which is about 0.3 eV on its k-mesh, though a mesh can miss the band edges.", "Copper's filled 3d levels lie too high in r²SCAN, which often makes the gap far too narrow, so the electrons' response may be several times too large.", "The values leave out spin–orbit coupling.", "The remaining notes are on the crystal's structure and ground state.", "The ground state's two gaps alone don't show whether spin–orbit coupling has inverted the bands.", "r²SCAN puts Cu's and Ag's filled d levels too high, so such a compound's gap is typically 0.6 to 1.1 eV too narrow, and can close."], "structure": {"cell": {"a": 5.632, "c": 10.805}, "sites": [["Ag", "2a", 0, 0, 0], ["Cu", "2b", 0, 0, 0.5], ["Hg", "2c", 0, 0.5, 0.25], ["Ge", "2d", 0, 0.5, 0.75], ["S", "8g", 0.2051, 0.2579, 0.6237]], "relaxed_in": "r²SCAN", "starting_structure": "a calculated one from the Open Quantum Materials Database"}, "values": {"powder_d_pm_per_V": null, "largest_d_with_pump_and_harmonic_polarised_alike_pm_per_V": null}, "ground_state": {"method": "r²SCAN", "program": "dft", "energy_above_hull_meV_per_atom": 6, "magnetic_order": "none"}, "notes_on_the_results": {"notes": ["This run failed a check, so its figures are only in these notes, as calculated, and aren't given as values. In r²SCAN the gap is only 0.27 eV, which is too small for us to rely on a response of third order. In r²SCAN the least direct gap is only 0.27 eV, which is too small for us to rely on a response of third order.", "d = χ⁽²⁾/2 in pm/V, with x, y and z along a, b and c: d₁₄ = +96.5, d₃₁ = +8.20, and symmetry gives the rest.", "Kurtz and Perry's root mean square over orientations, as for a powder, is 81.9 pm/V. With the pump and its harmonic polarised alike, d reaches 112 pm/V, at θ = 55° from z and φ = 43° from x.", "The electrons' refractive index at low frequency is 3.197 for light polarised across c and 3.111 along it. Miller's ratio, the powder's d over the cube of the mean susceptibility of 9.04, is 0.111 pm/V. The run bounds its own numerical error at 4.41 pm/V in an entry of d."]}, "run_times": {"this_property": ["r²SCAN DFPT Raman tensors and χ⁽²⁾ with their ground state (8 atoms, 4×4×4 k-mesh, 2,016-point non-uniform k-mesh for the field's response in a reduced basis): 76 min on 32 vCPUs (AMD EPYC)."]}}